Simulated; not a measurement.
{"formula": "Sc8CP3Se4", "space_group": "R-3m", "property": "plasma frequency and Fermi velocity", "method": {"name": "r²SCAN", "program": "The DFT code and BoltzTraP2 26.3.1", "known_error": "In our tests on 28 metals, its plasma frequencies missed the measured ones by 13% in the median and were mostly too high, most of all in the magnets Fe and FeSn, at 1.7 and 2.6 times the measured."}, "notes": ["BoltzTraP2 interpolated the bands from 198 irreducible k-points. The sums over the Fermi surface are at 300 K, without spin–orbit coupling. The plasma frequency is Drude's, unscreened. All electrons are taken to have one mean free path λ, which isn't calculated. Correlations that make electrons heavier are left out."], "structure": {"cell": {"a": 7.463, "c": 18.716}, "sites": [["Sc", "6c", 0, 0, 0.2576], ["Sc", "18h", 0.1549, 0.8451, 0.0714], ["C", "3a", 0, 0, 0], ["P", "9e", 0.5, 0, 0], ["Se", "3b", 0, 0, 0.5], ["Se", "9d", 0.5, 0, 0.5]], "relaxed_in": "r²SCAN", "starting_structure": "a calculated one from the Alexandria database"}, "values": {"plasma_frequency_eV": 3.71, "rms_fermi_velocity_1e5_m_per_s": 5.37, "resistivity_times_mean_free_path_1e-16_ohm_m2": 19.8, "lowest_plasma_frequency_eV": 3.02, "highest_plasma_frequency_eV": 4.01, "resistivity_times_mean_free_path_along_best_axis_1e-16_ohm_m2": 17.1, "resistivity_times_mean_free_path_along_worst_axis_1e-16_ohm_m2": 28.9}, "ground_state": {"method": "r²SCAN", "program": "dft", "energy_above_hull_meV_per_atom": 26, "magnetic_order": "none"}, "notes_on_the_results": {"notes": ["The plasma frequency is 4.01 eV in the ab plane and 3.02 along c, with a root mean square of 3.71. On their own k-mesh, these sums have 0.34 states per eV and atom at the Fermi level.", "The resistivity times λ is 17.1 × 10⁻¹⁶ Ω m² in the ab plane and 28.9 along c, with a harmonic mean of 19.8."]}, "run_times": {"this_property": ["r²SCAN single point with band energies, 5 runs (16 atoms, 196 k-points): from 13 s (bands at 40 k-points) to 55 s (bands at 320 k-points) on 16 vCPUs (AMD EPYC), summing to 2.7 min.", "BoltzTraP2, band interpolation and Boltzmann transport, 3 runs (16 atoms, 4 bands): from 3 s (40 irreducible k-points) to 3 s (198 irreducible k-points) on 4 vCPUs (AMD EPYC), summing to 9 s.", "Together these used 44 vCPU-minutes."]}}